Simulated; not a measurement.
{"formula": "BaHgGeSe4", "space_group": "Ama2", "property": "dielectric response", "method": {"name": "r²SCAN perturbation theory for the field, and r²SCAN+rVV10 finite displacements for the vibrations, at 0 K", "program": "dft", "known_error": "In our tests against measurements, in r²SCAN, electronic permittivities of main-group and closed-shell compounds were typically 4% too high (65 crystals), and static ones under 20 were 4% off (85, mostly measured at room temperature)."}, "notes": ["The indices and the reflectance, at normal incidence, hold well below the gap and above the vibrations, and the polarisability is by Clausius and Mossotti's relation. A single permittivity is a mean over directions, and the single index and the reflectance follow from the mean electronic permittivity. The principal indices are listed lowest first, and the birefringence is their spread.", "Tensors have x along a and y in the plane of a and b, and a Born tensor is that of the atom at its site's listed position, with a row for each direction of the field. An element's sites are numbered in the structure's order.", "The listed frequencies are harmonic, at Γ and transverse, with each degenerate set given once. Stability away from Γ wasn't calculated.", "The static permittivity is for a cell that keeps its shape, so it leaves out any part from a piezoelectric strain.", "The values leave out spin–orbit coupling.", "The remaining notes are on the crystal's structure and ground state.", "The gap in r²SCAN+rVV10 is typically 20 to 30% too narrow, by our tests."], "caution": "Some of these results are doubtful; see the notes after them.", "structure": {"cell": {"a": 11.247, "b": 11.048, "c": 6.732}, "sites": [["Ba", "4a", 0, 0, 0], ["Hg", "4b", 0.25, 0.1703, 0.4333], ["Ge", "4b", 0.25, 0.2837, 0.9789], ["Se", "4b", 0.25, 0.0985, 0.7939], ["Se", "4b", 0.25, 0.4383, 0.745], ["Se", "8c", 0.0826, 0.2721, 0.1927]], "relaxed_in": "r²SCAN+rVV10", "starting_structure": "a measured one from the Crystallography Open Database"}, "values": {"static_permittivity": 13.2, "electronic_permittivity": 6.32, "ionic_permittivity": 6.85, "refractive_index": 2.51, "principal_refractive_indices": [2.323, 2.489, 2.714], "birefringence": 0.391, "reflectance_below_the_gap": 0.186, "electronic_polarisability_Å3_per_formula_unit": 31.9, "static_permittivity_tensor": [[12.8, 0, 0], [0, 14.9, 0], [0, 0, 11.8]], "electronic_permittivity_tensor": [[5.4, 0, 0], [0, 6.2, 0], [0, 0, 7.37]], "born_charges_e": [{"site": "Ba", "mean": 2.7, "tensor": [[3.08, 0.14, 0], [0.3, 2.76, 0], [0, 0, 2.26]]}, {"site": "Hg", "mean": 2.43, "tensor": [[1.73, 0, 0], [0, 2.51, 0.23], [0, -0.48, 3.04]]}, {"site": "Ge", "mean": 2.7, "tensor": [[1.85, 0, 0], [0, 2.88, -1.09], [0, 0.25, 3.36]]}, {"site": "Se1", "mean": -1.94, "tensor": [[-1.51, 0, 0], [0, -1.86, 0.06], [0, -0.3, -2.46]]}, {"site": "Se2", "mean": -2.02, "tensor": [[-1.37, 0, 0], [0, -2.69, 0.43], [0, 0.36, -2.01]]}, {"site": "Se3", "mean": -1.93, "tensor": [[-1.89, 0.28, -0.2], [0.17, -1.8, 0.02], [0.31, -0.14, -2.1]]}], "infrared_active_frequencies_cm-1": [18, 25, 33, 38, 48, 56, 68, 78, 82, 96, 97, 100, 112, 116, 125, 125, 127, 134, 136, 145, 145, 146, 193, 194, 209, 209, 254, 256, 267, 295, 296], "permittivity_that_each_adds": [1.19, 0.09, 1.25, 0.0, 0.17, 0.01, 0.33, 0.82, 0.47, 0.11, 0.05, 0.18, 0.04, 0.01, 0.16, 0.01, 0.1, 0.32, 0.22, 0.01, 0.17, 0.27, 0.16, 0.04, 0.03, 0.06, 0.12, 0.11, 0.12, 0.12, 0.11], "other_optical_frequencies_cm-1": [21, 37, 67, 103, 112, 120, 133, 276], "highest_polar_longitudinal_frequency_cm-1": 306}, "ground_state": {"method": "r²SCAN+rVV10", "program": "dft", "energy_above_hull_meV_per_atom": 0, "magnetic_order": "none"}, "notes_on_the_results": {"notes": ["Of the 6.85 that the ions add to the mean permittivity, 1.25 comes from the vibration at 33 cm⁻¹ (kinetic energy 69% Hg, 15% Ba and 14% Se), 1.19 from that at 18 cm⁻¹ (65% Hg and 20% Se) and 0.82 from that at 78 cm⁻¹ (44% Se and 39% Ba). The polar vibrations' mean frequency, weighted by what each adds and taken over inverse squares, is 35 cm⁻¹.", "The lowest optical vibration's kinetic energy is 65% Hg and 20% Se, and the highest one's 62% Ge and 38% Se.", "The lowest frequency is too near zero to tell whether the crystal would distort, since for such a vibration a real one under 20 cm⁻¹ can't be told from an imaginary one."]}, "run_times": {"this_property": ["r²SCAN+rVV10 finite-difference Γ-point phonons with their ground state (14 atoms, 48 k-points): 3.2 min on 16 vCPUs (AMD EPYC).", "r²SCAN DFPT permittivity and Born charges with their ground state (14 atoms, 48 k-points, further k-points of its own for the field's response): 68 s on 16 vCPUs (AMD EPYC).", "Together these used 69 vCPU-minutes."]}}